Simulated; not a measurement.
{"material": "amorphous SiO₂/largely crystalline HfO₂ with an oxide layer of Eu, at 3.6×10¹⁴ cations/cm²", "family": "thinner and thicker dipole layers between amorphous silica and largely crystalline hafnia", "design": {"dopant": "Eu", "codopant": null, "share": 50, "cations": 4}, "added_cations_1e14_per_cm2": {"Eu": 3.63}, "method": "Learned potentials made this structure. NEP89 quenched the two films, and PET-MAD relaxed them, and then, with every mass set to 25 u, melted the middle of the stack at 5000 K, held it at 3200 K for 4.5 ps, cooled it to 1400 K in 9 ps and then to 100 K, and relaxed it. r²SCAN in VASP at 420 eV (PAW, Γ point, dipole correction) then relaxed it for up to 12 steps, towards 0.12 eV/Å. Atoms tagged 0 stayed where the potentials put them, and those tagged 2 moved as one body. A threshold shift is the vacuum step of a blank, which is the same stack with a layer of HfO₂, less this stack's. The learned potential is poor for open 4f shells, so it melted Y in place of Eu, and only the DFT relaxation tells the two apart. There Eu is trivalent, with its 4f electrons held in the core, so their levels are left out of the gap. Our DFT code has no PAW file of Eu, Gd or Yb with 4f in the core, so VASP calculated these cells. The undoped ones are our DFT code's. The blank's layer has as many cations as this one. What HSE06 adds to the blank is taken from a blank with eight. No cell was tested for whether bonds still join the silica to the hafnia.", "check_against_measurements": "At this dose the method failed its check. With La, Al and Y, mean shifts from the blank were 0.165 V off, where predicting no shift gives 0.166, though the three came out in the measured order. From the stack with no layer, which wasn't the check's zero, they were 0.05 V off. The measured values were interpolated or scaled from other doses, and the other elements and quantities are unchecked at this one. No measured shift was compared for Eu.", "limits": "There is no silicon channel, gate metal or fixed charge, and the layer was put at the interface by hand. The potentials have no explicit long-range electrostatics. PET-MAD's energies favour large dipoles more than r²SCAN's do, so it probably exaggerates differences between layers. The slab's free faces can set its gap. The melt's height is fixed by an assumed volume for each oxide, which the added thickness mostly repeats.", "note": "This is one small glass. Its step scatters from glass to glass by 0.6 to 1.2 V, depending on the layer, so only the mean of many is a prediction. A state's shares are of its weight inside VASP's PAW spheres, and another division would give other shares.", "zero_of_the_shifts": "The blank only adds HfO₂ to HfO₂, which should shift nothing, yet its vacuum step lies 0.21 ± 0.05 V from that of the stack with no layer, for an unknown cause. So the zero of these shifts is unsure by about that much, and those from the blank were mostly more negative than the measured ones.", "threshold_shift_of_all_cells_V": {"mean": -0.26, "standard_error": 0.078, "cells": 127, "mean_from_the_stack_with_no_layer": -0.049}, "r2SCAN": {"vacuum_step_hafnia_less_silica_eV": -1.256, "slab_gap_eV": 4.31, "highest_filled_state_shares": {"O": 0.87, "Si": 0.0, "Hf": 0.06, "Eu": 0.07}, "lowest_empty_state_shares": {"O": 0.15, "Si": 0.0, "Hf": 0.83, "Eu": 0.02}, "threshold_shift_V": -0.099, "largest_force_left_eV_per_angstrom": 0.101, "dopants": {"Eu": {"effective_coordination_number": 5.97, "oxygen_bond_angstrom": 2.345, "share_of_its_oxygens_on_Si": 0.24, "share_of_its_oxygens_on_Hf": 0.86}}, "Si_O_Si_bridges": 46, "oxygens_on_one_Si": 5, "O_O_bonds": 0}, "structure_from_the_learned_potentials": {"cell_angstrom": [10.5, 10.5, 28.0], "elements": "O O O O O O Si Si O Si Si O Si Si O O O Si O O O O O Si O Si O O O O O O Si O O Si Si Si O Si O O O O Si O O O Si O O Si Si Si O Si O O O Si O Si O O O Si O O O Si O O O Hf O Hf O O Hf O O O O O Hf Hf O O O O O O Hf O Hf O O O O Hf O O O O O O Hf Hf Hf Hf O O Hf O O O Hf Hf O O O Hf O O O Hf Hf Hf O Hf O O O Hf Hf O O Hf O O O O O Hf Eu Eu Eu Eu O O O O O O", "tags": "0100101101011100000011111000011001011101100101010000111000100011111111112112211222121222121121121111222111121211222221222121222221211211121121111111111111", "positions_angstrom": [[6.141, 8.973, 7.454], [0.768, 3.675, 13.3], [9.391, 1.949, 9.214], [10.166, 5.298, 6.408], [1.059, 7.778, 10.044], [6.963, 2.756, 8.566], [8.303, 3.222, 9.428], [0.515, 9.418, 13.64], [1.742, 6.793, 5.636], [4.623, 8.832, 10.606], [8.683, 5.002, 7.014], [8.896, 0.29, 11.233], [7.626, 3.55, 12.784], [3.465, 10.12, 13.238], [5.403, 3.307, 6.608], [3.148, 7.397, 7.812], [1.824, 9.548, 8.137], [3.17, 6.574, 6.408], [3.683, 3.306, 8.586], [4.172, 9.455, 9.203], [6.148, 9.226, 10.983], [8.482, 2.128, 13.092], [7.966, 7.788, 12.338], [3.625, 3.465, 10.203], [4.524, 7.227, 10.404], [0.199, 6.823, 6.158], [8.494, 9.266, 6.73], [4.538, 7.1, 5.679], [6.724, 8.22, 5.158], [4.272, 2.219, 11.034], [4.073, 1.204, 13.383], [7.877, 6.436, 6.792], [0.592, 8.653, 8.724], [2.117, 3.69, 10.78], [10.077, 9.801, 9.207], [9.036, 0.423, 9.647], [0.607, 7.024, 11.416], [6.719, 8.847, 12.46], [7.638, 0.006, 8.968], [8.095, 6.387, 11.484], [0.462, 8.764, 15.149], [3.407, 5.007, 6.659], [8.854, 4.558, 8.587], [1.587, 5.871, 12.031], [5.357, 8.448, 6.097], [9.644, 6.38, 11.037], [4.016, 9.436, 6.439], [5.525, 8.066, 13.172], [8.147, 7.855, 5.948], [7.968, 3.675, 6.328], [6.979, 1.038, 6.621], [7.304, 10.127, 7.441], [4.495, 2.642, 12.598], [5.366, 5.905, 10.012], [4.559, 2.841, 16.148], [4.506, 4.257, 7.575], [0.11, 7.644, 7.56], [5.345, 5.358, 8.488], [3.364, 3.758, 13.032], [3.329, 9.028, 7.887], [9.567, 7.525, 5.18], [6.842, 2.643, 6.956], [7.936, 3.461, 11.001], [4.85, 7.964, 16.946], [3.666, 9.437, 11.799], [8.572, 0.57, 12.768], [4.585, 4.694, 10.743], [1.844, 10.352, 13.439], [6.932, 6.211, 10.378], [1.896, 4.245, 12.33], [0.487, 8.178, 12.597], [9.794, 10.458, 13.636], [10.319, 3.526, 22.84], [1.277, 6.83, 15.51], [6.762, 0.039, 19.096], [10.318, 10.216, 21.314], [5.068, 9.098, 21.027], [6.603, 2.52, 18.273], [5.143, 1.278, 18.74], [5.067, 6.376, 20.828], [5.068, 3.846, 21.018], [6.816, 3.526, 22.837], [3.306, 2.425, 18.59], [8.568, 9.101, 21.022], [3.325, 9.149, 17.678], [6.818, 4.964, 21.308], [10.32, 6.332, 22.78], [10.316, 1.082, 22.791], [6.794, 7.641, 18.712], [1.567, 9.096, 21.023], [6.785, 5.181, 19.217], [3.171, 5.086, 19.139], [1.567, 7.624, 22.411], [1.827, 0.079, 17.049], [10.383, 9.461, 17.242], [8.569, 3.851, 21.026], [3.029, 6.786, 14.733], [10.119, 5.859, 14.924], [10.313, 5.613, 19.112], [5.136, 6.49, 18.692], [5.076, 1.125, 20.83], [8.568, 6.378, 20.825], [3.315, 8.772, 22.842], [3.318, 10.408, 19.24], [3.381, 7.657, 19.026], [1.499, 7.958, 17.331], [8.535, 1.698, 18.352], [1.568, 2.377, 22.416], [7.953, 6.187, 14.812], [5.067, 7.625, 22.414], [1.788, 2.785, 16.259], [7.999, 3.967, 14.492], [10.32, 4.962, 21.308], [3.318, 6.329, 22.784], [1.572, 6.373, 20.825], [10.316, 8.773, 22.838], [3.318, 10.21, 21.313], [4.974, 7.366, 14.938], [6.817, 6.332, 22.782], [6.818, 8.774, 22.84], [8.569, 1.131, 20.83], [1.668, 6.405, 18.762], [1.57, 3.844, 21.022], [0.138, 10.219, 19.076], [3.319, 3.523, 22.839], [3.319, 4.962, 21.309], [8.567, 7.628, 22.41], [5.069, 2.378, 22.412], [3.32, 1.081, 22.783], [8.405, 6.317, 18.621], [1.564, 1.124, 20.833], [8.71, 2.843, 16.776], [8.02, 5.604, 16.748], [6.818, 10.216, 21.315], [1.524, 1.35, 18.752], [9.188, 7.99, 17.676], [7.138, 7.963, 15.349], [8.568, 2.378, 22.417], [5.995, 5.67, 14.822], [4.761, 0.123, 17.107], [6.822, 1.084, 22.791], [1.733, 5.425, 16.929], [3.901, 9.531, 14.68], [3.235, 3.964, 17.241], [6.973, 9.158, 17.219], [3.266, 1.248, 15.608], [10.2, 3.578, 15.219], [6.612, 3.837, 16.386], [7.844, 5.293, 12.659], [7.235, 10.219, 13.163], [4.88, 5.19, 17.211], [6.014, 3.104, 12.919], [10.394, 2.369, 18.79], [8.752, 0.124, 17.051]]}, "structure_after_r2SCAN": {"cell_angstrom": [10.5, 10.5, 28.0], "elements": "O O O O O O Si Si O Si Si O Si Si O O O Si O O O O O Si O Si O O O O O O Si O O Si Si Si O Si O O O O Si O O O Si O O Si Si Si O Si O O O Si O Si O O O Si O O O Si O O O Hf O Hf O O Hf O O O O O Hf Hf O O O O O O Hf O Hf O O O O Hf O O O O O O Hf Hf Hf Hf O O Hf O O O Hf Hf O O O Hf O O O Hf Hf Hf O Hf O O O Hf Hf O O Hf O O O O O Hf Eu Eu Eu Eu O O O O O O", "tags": "0100101101011100000011111000011001011101100101010000111000100011111111112112211222121222121121121111222111121211222221222121222221211211121121111111111111", "positions_angstrom": [[6.141, 8.973, 7.454], [0.785, 3.598, 13.332], [9.391, 1.949, 9.214], [10.166, 5.298, 6.408], [1.061, 7.734, 10.011], [6.963, 2.756, 8.566], [8.308, 3.213, 9.418], [0.494, 9.34, 13.576], [1.742, 6.793, 5.636], [4.63, 8.786, 10.572], [8.683, 5.002, 7.014], [8.872, 0.236, 11.218], [7.612, 3.474, 12.741], [3.441, 10.002, 13.14], [5.403, 3.307, 6.608], [3.148, 7.397, 7.812], [1.824, 9.548, 8.137], [3.17, 6.574, 6.408], [3.683, 3.306, 8.586], [4.172, 9.455, 9.203], [6.141, 9.218, 10.954], [8.447, 2.045, 13.068], [7.982, 7.745, 12.273], [3.616, 3.425, 10.196], [4.525, 7.19, 10.372], [0.199, 6.823, 6.158], [8.494, 9.266, 6.73], [4.538, 7.1, 5.679], [6.724, 8.22, 5.158], [4.276, 2.159, 10.978], [4.078, 1.067, 13.284], [7.877, 6.436, 6.792], [0.592, 8.653, 8.724], [2.102, 3.611, 10.772], [10.077, 9.801, 9.207], [9.035, 0.419, 9.646], [0.614, 6.948, 11.366], [6.708, 8.766, 12.415], [7.638, 0.006, 8.968], [8.105, 6.332, 11.445], [0.433, 8.655, 15.061], [3.407, 5.007, 6.659], [8.854, 4.558, 8.587], [1.571, 5.785, 11.998], [5.357, 8.448, 6.097], [9.65, 6.305, 10.998], [4.016, 9.436, 6.439], [5.499, 7.924, 13.027], [8.147, 7.855, 5.948], [7.968, 3.675, 6.328], [6.979, 1.038, 6.621], [7.304, 10.127, 7.441], [4.493, 2.527, 12.554], [5.36, 5.866, 10.018], [4.398, 2.684, 16.043], [4.506, 4.257, 7.575], [0.11, 7.644, 7.56], [5.345, 5.358, 8.488], [3.356, 3.634, 13.001], [3.329, 9.028, 7.887], [9.567, 7.525, 5.18], [6.842, 2.643, 6.956], [7.943, 3.415, 10.989], [4.739, 7.777, 16.783], [3.593, 9.339, 11.707], [8.538, 0.493, 12.753], [4.57, 4.658, 10.746], [1.825, 10.288, 13.404], [6.928, 6.162, 10.359], [1.885, 4.158, 12.323], [0.497, 8.11, 12.53], [9.773, 10.373, 13.595], [10.2, 3.338, 22.641], [1.206, 6.713, 15.361], [6.656, -0.114, 18.957], [10.198, 10.028, 21.115], [4.949, 8.91, 20.828], [6.472, 2.332, 18.174], [5.006, 1.105, 18.586], [4.948, 6.188, 20.629], [4.949, 3.659, 20.819], [6.696, 3.339, 22.638], [3.222, 2.244, 18.507], [8.448, 8.914, 20.823], [3.206, 8.942, 17.532], [6.698, 4.777, 21.109], [10.201, 6.144, 22.581], [10.196, 0.895, 22.592], [6.684, 7.468, 18.547], [1.447, 8.909, 20.824], [6.672, 5.014, 19.015], [3.02, 4.888, 18.973], [1.448, 7.436, 22.212], [1.707, -0.156, 16.917], [10.273, 9.29, 17.109], [8.449, 3.664, 20.826], [2.955, 6.644, 14.598], [10.021, 5.839, 14.781], [10.2, 5.423, 18.932], [5.037, 6.331, 18.516], [4.956, 0.938, 20.631], [8.448, 6.191, 20.626], [3.195, 8.584, 22.643], [3.202, 10.21, 19.064], [3.264, 7.445, 18.85], [1.385, 7.752, 17.193], [8.396, 1.498, 18.264], [1.448, 2.19, 22.217], [7.885, 6.08, 14.698], [4.948, 7.438, 22.215], [1.608, 2.505, 16.416], [7.971, 3.896, 14.411], [10.2, 4.775, 21.109], [3.199, 6.142, 22.584], [1.453, 6.186, 20.626], [10.197, 8.586, 22.64], [3.198, 10.023, 21.114], [4.891, 7.213, 14.777], [6.698, 6.145, 22.584], [6.699, 8.587, 22.641], [8.449, 0.943, 20.632], [1.54, 6.205, 18.579], [1.45, 3.656, 20.822], [0.039, 10.037, 18.922], [3.2, 3.336, 22.64], [3.199, 4.774, 21.11], [8.448, 7.441, 22.211], [4.95, 2.191, 22.214], [3.201, 0.894, 22.584], [8.299, 6.167, 18.46], [1.444, 0.936, 20.634], [8.567, 2.654, 16.701], [7.978, 5.449, 16.605], [6.699, 10.029, 21.116], [1.401, 1.204, 18.547], [9.092, 7.816, 17.524], [7.044, 7.834, 15.164], [8.449, 2.19, 22.218], [5.923, 5.545, 14.697], [4.641, -0.07, 16.964], [6.703, 0.896, 22.592], [1.595, 5.215, 16.719], [3.875, 9.337, 14.543], [3.118, 3.785, 17.16], [6.848, 9.04, 17.044], [3.12, 1.052, 15.493], [10.142, 3.537, 15.306], [6.494, 3.678, 16.258], [7.817, 5.234, 12.608], [7.208, 10.13, 13.153], [4.722, 5.038, 17.064], [6.0, 3.006, 12.883], [10.246, 2.162, 18.697], [8.685, -0.022, 16.924]]}, "run_times": ["melt and quench of 2 cells with the learned potential PET-MAD, 64 runs (154 atoms): 1,886 to 5,614 s each on 4 vCPUs (AMD EPYC, Intel Xeon).", "r²SCAN relaxation in VASP, 127 runs (154 atoms): 874 to 3,984 s each on 16 vCPUs (AMD EPYC, Intel Xeon).", "HSE06 single point in VASP, 4 runs (154 atoms): 1,485 to 1,872 s each on 16 vCPUs (AMD EPYC, Intel Xeon)."]}